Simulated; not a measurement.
{"formula": "CuAs2", "space_group": "P2_1/c", "property": "surface energy and band edges", "of": {"face": "(0 0 1)", "termination": "CuAs, with As at 0.93 Å beneath it as cut"}, "method": {"name": "r²SCAN on a slab, with HSE06 for the band edges that are marked so", "program": "dft", "known_error": "In our tests on ten faces, ionisation energies were on average 0.4 eV off in HSE06 and 0.8 in r²SCAN, and up to 1.1 and 1.7 too low (MgO), and seven faces' affinities 0.3 and 0.4 eV off on average, and up to 0.9 and 1.2; the surface energy is untested."}, "notes": ["The band edges given are the crystal's own.", "Broken As–As bonds may be left dangling, and a face that rebonds can have a far lower energy and other band edges.", "The surface stress is rough: in our test on one face of a metal, it went from 0.8 to 1.9 N/m with the mesh and the thickness.", "The cut breaks 12.8 Cu–As (2.39 to 2.54 Å) and 3.2 As–As (2.44 Å) bonds per nm², besides 3.2 Cu–Cu (2.45 Å) contacts, for the two new faces together.", "The slab is bare and stoichiometric. A learned potential (PET-OMat) chose its cut and starting positions, from which r²SCAN relaxed it, with its middle held. A reconstruction may have been missed."], "caution": "Some of these results are doubtful; see the notes after them.", "structure": {"cell": {"a": 6.069, "b": 5.156, "c": 8.036, "beta": 112.06}, "sites": [["Cu", "4e", 0.1483, 0.0146, 0.431], ["As", "4e", 0.2237, 0.7162, 0.6983], ["As", "4e", 0.4013, 0.1325, 0.077]], "relaxed_in": "r²SCAN", "starting_structure": "a calculated one from the Alexandria database", "slab": {"atoms": 36, "thickness_A": 22.3, "surface_cell": {"a": 5.16, "b": 6.07, "gamma": 90.0}}}, "values": {"surface_energy_J_per_m2": 0.61, "ionisation_energy_eV": 4.91, "electron_affinity_eV": 4.28, "ionisation_energy_hse06_eV": 5.14, "electron_affinity_hse06_eV": 4.06, "work_function_eV": 4.67, "gap_at_face_eV": 0.0, "tensile_surface_stress_averaged_over_directions_N_per_m": 1.0, "outer_atoms_move_out_from_slab_middle_A": {"As": 0.12, "Cu": -0.84}}, "ground_state": {"method": "r²SCAN", "program": "dft", "energy_above_hull_meV_per_atom": 4, "magnetic_order": "none"}, "notes_on_the_results": {"notes": ["Relaxing forms new Cu–As bonds of 2.42 Å in place of severed ones.", "It moves Cu atoms by up to 1.6 Å, so the values are of a face that has rearranged, and may no longer end as it was cut.", "The face has states of its own at the Fermi level. Moments or a larger reconstruction could open a gap and lower the energy.", "HSE06 was run on a mesh that is coarse for a slab with no gap, so its band edges are less sure.", "The remaining notes are on the crystal's structure and ground state.", "At its size, the gap in r²SCAN is typically 20 to 40% too narrow, by our tests, and can be under half the real one."]}, "run_times": {"this_property": ["The learned potential PET-OMat, first guess at the structure, which DFT may not use (12 atoms): 10 s on 4 vCPUs (AMD EPYC).", "The learned potential PET-OMat, screening and relaxations of candidate slabs, 3 runs (at most 128 atoms): from 70 s (1 face) to 5.5 min (12 faces) on 16 vCPUs (AMD EPYC), summing to 8.3 min.", "r²SCAN relaxation in a fixed cell, 9 runs (cell with vacuum): from 17 s (24 atoms, 15 k-points, 4 steps) to 81 s (36 atoms, 42 k-points, 4 steps) on 16 vCPUs, summing to 5.4 min.", "r²SCAN single point, 10 runs: from 13 s (24 atoms, 16 k-points, cell with vacuum) to 78 s (36 atoms, 99 k-points, cell with vacuum) on 16 vCPUs, summing to 5.9 min.", "r²SCAN single point, 4 runs: from 20 s (12 atoms, 144 k-points) to 35 s (24 atoms, 8 k-points, cell with vacuum) on 4 vCPUs (AMD EPYC), summing to 1.8 min.", "r²SCAN single point with band energies, 2 runs (36 atoms, 24 k-points, bands at 22 k-points, cell with vacuum): 37 to 58 s each on 16 vCPUs (AMD EPYC).", "r²SCAN single point with band energies, 2 runs (12 atoms, 80 k-points, bands at 1 k-point): 12 to 16 s each on 4 vCPUs (AMD EPYC).", "HSE06 single point with band energies (12 atoms, 80 k-points, bands at 10 k-points): 34 s on 16 vCPUs (AMD EPYC).", "HSE06 single point, 3 runs (24 atoms, cell with vacuum): from 42 s (8 k-points) to 93 s (16 k-points) on 16 vCPUs (AMD EPYC), summing to 3.7 min.", "Together these used 7.0 vCPU-hours.", "These runs were for 4 cuts of its faces together."]}}